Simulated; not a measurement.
{"formula": "MgCrSF5", "space_group": "P-1", "property": "Bader charges", "method": {"name": "r²SCAN+U (U = 1 eV on Cr), with Bader's analysis of the density", "program": "our DFT code", "known_error": "In our tests on over 100 crystals, our DFT code's and VASP's mean charges of an element differed by 0.01 e in the median, and by about 0.3 e at most, in perchlorates, where our DFT code's match a calculation with all the electrons."}, "notes": ["Sites are numbered by element in the order of the structure's list, and are given only where an element's atoms differ by 0.05 e or more.", "A Bader charge is not an oxidation state: in a salt it's usually smaller, and in an alloy it also counts how the atoms share the space.", "Our own script averages the atoms' charges, and gives any maximum of the density on a bond between two like atoms of a non-metal or metalloid to those atoms.", "The remaining notes are on the crystal's structure and ground state.", "In our tests on five chlorides and bromides, the gap in r²SCAN with a U was up to 1.5 eV too narrow. We have tested no fluoride, whose gap may be several eV too narrow.", "r²SCAN+U can choose the wrong magnetic order, or give one to a crystal that really has none."], "structure": {"cell": {"a": 5.456, "b": 6.394, "c": 7.351, "alpha": 109.01, "beta": 92.08, "gamma": 114}, "sites": [["Mg", "2i", 0.2886, 0.5563, 0.4111], ["Cr", "1a", 0, 0, 0], ["Cr", "1b", 0, 0, 0.5], ["S", "2i", 0.4837, 0.1446, 0.0101], ["F", "2i", 0.0249, 0.7036, 0.4921], ["F", "2i", 0.0457, 0.9306, 0.2322], ["F", "2i", 0.0734, 0.3323, 0.1485], ["F", "2i", 0.3855, 0.1638, 0.6035], ["F", "2i", 0.4907, 0.632, 0.6653]], "relaxed_in": "r²SCAN+U (U = 1 eV on Cr)", "starting_structure": "a calculated one from the Alexandria database"}, "values": {"mean_charges_e": {"Mg": 1.8, "Cr": 1.98, "S": 0.13, "F": -0.78}, "charges_of_unlike_sites_e": {"Cr1": 1.86, "Cr2": 2.09, "F1": -0.81, "F2": -0.72, "F3": -0.78, "F4": -0.78, "F5": -0.81}, "mean_basin_volumes_Å3": {"Mg": 4.7, "Cr": 7.9, "S": 22.8, "F": 14.4}}, "ground_state": {"method": "r²SCAN+U", "program": "our DFT code", "energy_above_hull_meV_per_atom": 186, "magnetic_order": "antiferromagnetic"}, "notes_on_the_results": {"notes": ["The remaining notes are on the crystal's structure and ground state.", "The crystal's relaxation began in space group P1 with 16 atoms in the primitive cell, and ended within 0.03 Å of the higher symmetry of space group P-1."]}, "run_times": {"this_property": ["Our DFT code, r²SCAN+U single point with Bader charges (32 atoms, 108 k-points, spin-polarised): 3.6 min on 16 vCPUs (AMD EPYC)."]}}